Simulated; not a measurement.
{"material": "A free film of tetragonal (P4₂/nmc) HfO2 with (101) faces, 5 layers of cations thick, at its crystal's own lattice, with 4 × (HF taken up) on each face of the cell", "series": ["A free film of tetragonal (P4₂/nmc) HfO2 with (101) faces, 5 layers of cations thick, at its crystal's own lattice, with both faces ended alike. What changes is the ending.", "A free film of HfO2 with faces that come from the fluorite cube's {111}, 5 layers of cations thick, at its crystal's own lattice, with 4 × (HF taken up) on each face of the cell. What changes is the phase and its face.", "A free film of tetragonal (P4₂/nmc) HfO2 with (101) faces, 5 layers of cations thick, at its crystal's own lattice, with n × (HF taken up) on each face of the cell. What changes is the number n.", "A free film of a compound in the phase tetragonal (P4₂/nmc) with (101) faces, 5 layers of cations thick, at its crystal's own lattice, with 4 × (HF taken up) on each face of the cell. What changes is the compound."], "method": "Plane-wave PAW DFT in VASP 6.6.1, with static nuclei and a 600 eV cutoff, on a neutral periodic film of Hf20O40F8H8 with 14 Å of vacuum and a dipole correction. It was cut from the crystal's r²SCAN+rVV10 structure (indexed on a cell of 3.565, 3.565 and 5.157 Å at 90.0°, 90.0° and 90.0°), with a face of 7.131 × 7.212 Å at 60.4°. Energies are on a 1×2 k-mesh that is shifted off Γ. Levels are on a 2×2 one with Γ, which can miss a band's edge, and so are HSE06's energies, as differences from r²SCAN+rVV10's. One-shot HSE06 is HSE06's energy and levels on r²SCAN+rVV10's orbitals, without self-consistency. There is no vibrational energy, substrate or electrode. The learned potential PET-MAD, with an electrostatic term of ours, relaxed 1856 arrangements of a face on 3 cuts of the crystal, with the inside held, and then 80 whole films. It also relaxed 6 starts made from the forms that like films take at another thickness or strain, in a smaller cell or in a like compound. With steps from PET-MAD, r²SCAN+rVV10 relaxed 5 structures, and this is the lowest that keeps the phase. The others ended +0.04, +0.04, +0.09 and -0.23 eV from it. No larger cell was searched, and no other phase unless this film or a like one fell into it. Every atom was free, with no symmetry. The other functionals' values are single points on that structure and on its crystal's. By our own marks, a film keeps its phase if at most a twentieth of its middle layers' bonds break, as few are new, and as vectors they lie within 0.3 Å of the crystal's on average, and keep 40% of the differences between their lengths. A bond that moves by over 1.2 Å counts as broken.", "known_errors": ["We have no measured energy for this sort of ending.", "The crystals' ionisation energies in HSE06, one-shot or self-consistent, against 9 from photoemission on oxides and GaN: 7% off on average (our mark is 10%), and 3 are too large in size; the changes between them are 71% off (mark 50%), and 24 of 27 go the right way. This missed our marks.", "A search with twice the effort, from another seed, found a lower form, by over 0.02 J/m², in 3 of 34 films with an ending or moved ions that keep their phase. The largest gain was 0.09 J/m², or 8% of their mean surface energy.", "The records give the forms so found, but a film with no such start may have missed as much.", "With hydrogen on the faces, the levels depend on which of several nearly tied arrangements is lowest. In 33 of our first 94 watered films with several forms, those within 0.1 eV of each other differed by over 0.5 eV in the vacuum's step, and by up to 1.9 eV, or 30% of an ionisation energy.", "In PBEsol, Quantum ESPRESSO's energies for each area differ from VASP's by 1.1% on average, in 82 of our bare films.", "On average over the 348 of our bare HfO2 films that had both, one-shot HSE06 differs from self-consistent HSE06 by 0.3% in the energy for each area, +0.05 eV (+0.6%) in the ionisation energy and +0.13 eV (+2.5%) in the gap.", "Another code, our DFT code, with its own PAW files, puts the polar, antipolar and tetragonal crystals' r²SCAN+rVV10 energies over the monoclinic's within 2.1 meV per cation of VASP's, and within 3.5%."], "doubts": ["Some of these results are doubtful; see the notes after them."], "thickness_at_the_crystal's_density_nm": 1.47, "r²SCAN+rVV10_phase": "Of the 64 bonds that its middle has as cut, it has broken 0, and it has made 0 new. As vectors they lie 0.11 Å from the crystal's, and have 114% of the differences between their lengths. The coordination there is 6.6. So it keeps its phase. It is only metastable, as another film that was found lies 0.23 eV a cell (11 meV per cation) lower in r²SCAN+rVV10, at the same lattice. Of the 64 bonds that that one's middle has as cut, it has broken 9, and it has made 0 new. As vectors they lie 0.41 Å from the crystal's, and have 159% of the differences between their lengths. The coordination there is 6.1. So it has left its phase, as it was cut. Of the compound's crystals that we calculated, each turned and strained to fit, the nearest to its middle is non-polar orthorhombic (Pbcn), with the atoms a root-mean-square 0.27 Å off, and the next is monoclinic (P2₁/c), at 0.27 Å. That is no close fit.", "energies": {"about": "The film's energy over that of its crystal and the gases, for the area of its two faces, so it's their mean. The cell takes up 8 HF, as free molecules at 0 K.", "surface_energy_J_per_m2": {"r²SCAN+rVV10": -0.953, "r²SCAN": -1.056, "PBEsol": -0.923, "LDA": -1.15, "one-shot HSE06": -0.913}, "the_compound's_usual_phase": "monoclinic (P2₁/c)", "the_film's_energy_over_that_phase's_crystal_and_the_gases_meV_per_cation": {"r²SCAN+rVV10": -138.2, "r²SCAN": -147.3, "PBEsol": -122.8, "LDA": -206.3, "one-shot HSE06": -99.4}, "its_own_crystal's_part_of_that_meV_per_cation": {"r²SCAN+rVV10": 127.8, "r²SCAN": 147.5, "PBEsol": 134.8, "LDA": 114.6, "one-shot HSE06": 155.5}, "coverage": "8.95 × (HF taken up) per nm²", "energy_of_the_change_from_the_bare_film_eV": {"for": "each (HF taken up)", "r²SCAN+rVV10": -1.751, "r²SCAN": -1.655, "PBEsol": -1.51, "LDA": -1.833, "one-shot HSE06": -1.476, "methods_agree_on_the_sign": "yes"}}, "r²SCAN+rVV10_stress": {"about": "The film's stress beyond its crystal's, as the mean of its two faces. It's positive where a face would shrink, and x is along the cell's first axis.", "surface_stress_N_per_m": {"xx": -1.96, "yy": -0.34, "xy": -0.29}}, "levels_eV": {"the_top's_vacuum_over_the_bottom's": {"r²SCAN+rVV10": -0.06, "r²SCAN": -0.06, "PBEsol": -0.05, "LDA": -0.05}, "about_the_edges": "Against the vacuum beside each face. The film's own edges are its last filled and first empty levels, wherever in the film they lie. The crystal's edges are those of the bulk, placed by the mean potential at the middle layers' cations, so they leave out surface states and confinement.", "the_film's_own_edges": {"r²SCAN+rVV10": {"top": {"ionisation_energy": 6.64, "electron_affinity": 1.46}, "bottom": {"ionisation_energy": 6.7, "electron_affinity": 1.52}, "gap": 5.18}, "one-shot HSE06": {"top": {"ionisation_energy": 7.35, "electron_affinity": 0.95}, "bottom": {"ionisation_energy": 7.41, "electron_affinity": 1.01}, "gap": 6.4}}, "the_crystal's_edges": {"r²SCAN+rVV10": {"top": {"ionisation_energy": 6.61, "electron_affinity": 1.43}, "bottom": {"ionisation_energy": 6.66, "electron_affinity": 1.49}, "gap": 5.18}, "one-shot HSE06": {"top": {"ionisation_energy": 7.31, "electron_affinity": 0.97}, "bottom": {"ionisation_energy": 7.37, "electron_affinity": 1.02}, "gap": 6.35}}, "change_in_the_crystal's_ionisation_energy_from_the_bare_film_as_the_faces'_mean": {"r²SCAN+rVV10": -1.04, "one-shot HSE06": -1.04, "methods_agree_on_the_sign": "yes"}}, "r²SCAN+rVV10_structure": {"about": "Coordinations are Hoppe's effective ones, with their weighted bond lengths. An anion's charge is Bader's, with its hydrogens'. A face's anions are those down to 1.2 Å under its outer layer of cations.", "space_group_within_0.05_A": "P-1", "its_cut_leaves_two_like_faces": true, "the_crystal": {"coordination": 6.8, "bond_A": 2.143, "bader_charge_e": 2.68, "anions": ["8 O on 4 cations at 2.21 Å, -1.34 e"]}, "layers_of_cations_from_the_top": {"coordination": [6.3, 6.3, 6.6, 6.3, 6.3], "bond_A": [2.087, 2.122, 2.137, 2.125, 2.087], "bader_charge_e": [2.69, 2.67, 2.68, 2.67, 2.69]}, "spacings_between_them_A": [2.984, 2.962, 2.959, 2.983], "their_changes_from_the_crystal's_percent": [1.7, 1.0, 0.9, 1.7], "each_face's_anions_and_any_foreign_ones_inside": {"top": ["2 F on 1 cation at 2.00 Å, -0.74 e", "1 F on 2 cations at 2.13 Å, -0.77 e", "1 F on 3 cations at 2.31 Å, -0.78 e", "4 O on 3 cations at 2.09 Å, -1.30 e", "2 O on 4 cations at 2.20 Å, -1.34 e", "2 OH2 on 1 cation at 2.34 Å, +0.04 e"], "bottom": ["2 F on 1 cation at 2.00 Å, -0.74 e", "1 F on 2 cations at 2.13 Å, -0.77 e", "1 F on 3 cations at 2.31 Å, -0.78 e", "4 O on 3 cations at 2.09 Å, -1.30 e", "2 O on 4 cations at 2.20 Å, -1.34 e", "2 OH2 on 1 cation at 2.34 Å, +0.04 e"]}, "cell_A": [[7.131, 0.0, 0.0], [3.565, 6.269, 0.0], [0.0, 0.0, 31.4]], "fractional_positions": {"H": "0.7997 0.9871 0.7776; 0.3157 0.0941 0.7706; 0.0597 0.2073 0.7653; 0.5818 0.1647 0.7590; 0.8433 0.4867 0.2408; 0.3636 0.4462 0.2345; 0.1079 0.5595 0.2292; 0.6236 0.6622 0.2224", "O": "0.6802 0.0090 0.7599; 0.1992 0.0820 0.7578; 0.9172 0.0960 0.7033; 0.4539 0.0841 0.6907; 0.0669 0.3068 0.6701; 0.1365 0.7358 0.6654; 0.5620 0.3775 0.6646; 0.7028 0.6972 0.6579; 0.7818 0.9843 0.6247; 0.2752 0.9549 0.6242; 0.2836 0.3961 0.6146; 0.7984 0.3970 0.6019; 0.4242 0.6232 0.5754; 0.9335 0.6403 0.5741; 0.4774 0.0508 0.5675; 0.9978 0.0395 0.5644; 0.6104 0.2790 0.5285; 0.1126 0.2862 0.5280; 0.6433 0.7099 0.5198; 0.1409 0.7124 0.5154; 0.2830 0.9404 0.4836; 0.7792 0.9421 0.4800; 0.3141 0.3661 0.4718; 0.8150 0.3722 0.4714; 0.4307 0.6106 0.4351; 0.9471 0.6012 0.4325; 0.4891 0.0148 0.4253; 0.9987 0.0281 0.4244; 0.6261 0.2546 0.3974; 0.1386 0.2569 0.3853; 0.1496 0.6962 0.3758; 0.6442 0.6702 0.3753; 0.7235 0.9543 0.3415; 0.8606 0.2775 0.3350; 0.2871 0.9168 0.3348; 0.3568 0.3448 0.3297; 0.9703 0.5684 0.3089; 0.5055 0.5571 0.2966; 0.2243 0.5719 0.2419; 0.7431 0.6421 0.2400", "F": "0.8056 0.4011 0.7595; 0.3698 0.4010 0.7453; 0.9520 0.6281 0.7214; 0.4633 0.7067 0.7202; 0.9620 0.9473 0.2796; 0.4722 0.0231 0.2784; 0.0557 0.2517 0.2543; 0.6178 0.2517 0.2404", "Hf": "0.7639 0.4380 0.6967; 0.2325 0.9721 0.6880; 0.7767 0.9176 0.6873; 0.2739 0.4192 0.6849; 0.1128 0.7626 0.5972; 0.6236 0.7420 0.5940; 0.6019 0.2701 0.5939; 0.1162 0.2489 0.5916; 0.4651 0.0727 0.5012; 0.9663 0.0714 0.4998; 0.4578 0.5790 0.4997; 0.9578 0.5800 0.4986; 0.3086 0.4013 0.4081; 0.8203 0.3831 0.4060; 0.7998 0.9089 0.4055; 0.3103 0.8901 0.4029; 0.1499 0.2328 0.3149; 0.6477 0.7341 0.3125; 0.1905 0.6809 0.3119; 0.6597 0.2148 0.3032"}}, "notes_on_the_results": {"doubts": ["The bare film that its change counts from is only metastable, 0.09 J/m² over one that has left the phase, in r²SCAN+rVV10.", "No barrier towards the lower film was calculated, so this one may only rest on a shoulder on the way there."]}, "run_times": ["a crystal's r²SCAN+rVV10 relaxation in VASP, with steps from PET-MAD, 6 runs (12 atoms): 264 to 519 s each on 8 vCPUs (AMD EPYC).", "a search of the faces with the learned potential PET-MAD, 7 runs (60 to 76 atoms): 212 to 1,295 s each on 16 vCPUs (AMD EPYC, Intel Xeon).", "a film's r²SCAN+rVV10 relaxation in VASP, with steps from PET-MAD, 9 runs (60 to 76 atoms): 738 to 2,570 s each on 16 vCPUs (AMD EPYC, Intel Xeon).", "relaxations with the learned potential PET-MAD, 5 runs (60 to 76 atoms): 65 to 112 s each on 8 vCPUs (AMD EPYC, Intel Xeon).", "a film's single points in VASP, in r²SCAN+rVV10, r²SCAN, PBEsol and the LDA, with Bader's charges by critic2, 2 runs (60 to 76 atoms): 1,176 to 1,733 s each on 16 vCPUs (AMD EPYC).", "a film's one-shot HSE06 single point in VASP, after one in r²SCAN+rVV10 (76 atoms): 1,050 s on 32 vCPUs (Intel Xeon).", "a crystal's single points in VASP, in r²SCAN+rVV10, r²SCAN, PBEsol and the LDA, with Bader's charges by critic2, 2 runs (12 atoms): 244 to 288 s each on 8 vCPUs (AMD EPYC).", "a crystal's one-shot HSE06 single point in VASP, after one in r²SCAN+rVV10, 3 runs (12 atoms): 135 to 234 s each on 8 vCPUs (AMD EPYC).", "a crystal's r²SCAN+rVV10 relaxation in VASP, with steps from PET-MAD, 3 runs (12 to 24 atoms): 415 to 482 s each on 16 vCPUs (AMD EPYC).", "a crystal's single points in VASP, in r²SCAN+rVV10, r²SCAN, PBEsol and the LDA, with Bader's charges by critic2 (12 atoms): 176 s on 16 vCPUs (AMD EPYC).", "a film's one-shot HSE06 single point in VASP, after one in r²SCAN+rVV10 (60 atoms): 1,180 s on 16 vCPUs (AMD EPYC).", "a molecule's r²SCAN+rVV10 relaxation in VASP, and its single points in the other functionals (2 atoms): 496 s on 16 vCPUs (AMD EPYC)."]}